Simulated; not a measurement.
{"formula": "RbHg2NpBr8", "space_group": "P-1", "property": "relaxed structure and formation energy", "method": {"name": "r²SCAN+rVV10", "program": "dft", "known_error": "On compounds of Pa to Cm in our tests, with or without rVV10, it missed over 50 measured formation enthalpies by 0.07 to 0.08 eV per atom and 147 volumes by 2.2% on average."}, "notes": ["A learned potential took the relaxation's first steps, and DFT finished it. No distortion of lower symmetry was looked for, except any that an order of spins or orbitals brings, so the crystal may be unstable against one.", "The values with spin–orbit coupling rest on a further run, with no atom moved and the spins started along c. All the others leave it out. With Pa to Cm we haven't tested the coupling's effect on the formation energy against measurement, and it can differ much between functionals and between programs.", "The hull is built from a list of measured and predicted phases of these elements, in the same method. Most of those were relaxed by a learned potential and then loosely by DFT, which in a few left the potential's cell as it was.", "In our tests the cohesive energies of Th to Cm missed by up to 1 eV per atom.", "A label such as Br1 counts that element's sites, in the structure's order.", "Our list of phases has no other structure of this formula, so none was compared.", "A partly filled 5f shell has several states in r²SCAN, and a calculation can end in one that is up to 0.1 eV per atom above the lowest, with another gap and another ranking of the magnetic orders.", "The moments on neptunium are the spins alone, without the orbital moment, which opposes the spin and is usually as large or larger. The real moments on neptunium, and their order, may be quite different, or they may vanish.", "Neptunium has no stable isotope, so this crystal is radioactive.", "Its two gaps alone don't show whether spin–orbit coupling has inverted the bands.", "With spin–orbit coupling a gap in r²SCAN+rVV10 is usually too narrow, unless the bands are inverted, so it needn't be nearer the real one than the gap without.", "r²SCAN+rVV10 can choose the wrong magnetic order, or give one to a crystal that really has none."], "caution": "Some of these results are doubtful; see the notes after them.", "values": {"formation_energy_eV_per_atom": -1.195, "energy_above_hull_meV_per_atom": 77, "cohesive_energy_eV_per_atom": 2.79, "band_gap_eV": 0.87, "gap_is_direct": true, "least_direct_gap_eV": 0.87, "density_g_per_cm3": 5.38, "volume_Å3_per_atom": 35.08, "magnetic_order": "ferromagnetic", "kind_of_order_is_decided_in_this_method": false, "net_moment_μB_per_formula_unit": 4.0, "formation_energy_with_spin_orbit_eV_per_atom": -1.171, "band_gap_with_spin_orbit_eV": 0.61, "dimensions_of_bonding": 2, "is_polar": false, "nearest_neighbours_Å": {"Hg–Br": 2.52, "Np–Br": 2.87, "Rb–Br": 3.45}, "neighbours": {"Rb": "8 Br at 3.45 to 4.04 Å [2 more Br at 4.48 Å]", "Hg": "5 Br (2 at 2.52 to 2.57 and 3 at 2.92 to 3.08 Å, the nearest two 167° apart)", "Np": "6 Br (2 at 2.87 and 4 at 2.92 Å) [NpBr₆ octahedron, angles 83 to 97°]", "Br1 and Br2": "1 Np at 2.87 to 2.92 Å, 1 Hg at 2.92 to 3.00 Å and 1 Rb at 3.45 to 3.65 Å", "Br3": "1 Hg at 2.57 Å and 1 Np at 2.92 Å", "Br4": "2 Hg at 2.52 and 3.08 Å (95° apart) and 2 Rb at 3.46 and 4.04 Å"}, "shortest_distances_of_other_pairs_Å": {"Hg–Np": 3.81}, "lowest_mixture_of_other_formulas": [{"formula": "HgBr2", "space_group": "Cmc2_1", "share_of_atoms": 0.375, "formation_energy_eV_per_atom": -0.542, "structure_is_from": "the Materials Project"}, {"formula": "Rb2NpBr6", "space_group": "P4/mnc", "share_of_atoms": 0.375, "formation_energy_eV_per_atom": -1.873, "structure_is_by_analogy": true}, {"formula": "NpBr3", "space_group": "P6_3/m", "share_of_atoms": 0.167, "formation_energy_eV_per_atom": -1.952, "structure_is_from": "the Materials Project"}, {"formula": "HgBr", "space_group": "I4/mmm", "share_of_atoms": 0.083, "formation_energy_eV_per_atom": -0.492, "structure_is_from": "the Materials Project"}], "energy_above_that_mixture_meV_per_atom": 77}, "structure": {"cell": {"a": 6.619, "b": 7.093, "c": 10.184, "alpha": 114.64, "beta": 93.24, "gamma": 101.33}, "sites": [["Rb", "1a", 0, 0, 0], ["Hg", "2i", 0.477, 0.2425, 0.7974], ["Np", "1b", 0, 0, 0.5], ["Br", "2i", 0.0778, 0.7103, 0.2155], ["Br", "2i", 0.1747, 0.8127, 0.6668], ["Br", "2i", 0.4116, 0.2879, 0.5621], ["Br", "2i", 0.5141, 0.2772, 0.055]], "relaxed_in": "r²SCAN+rVV10", "before_relaxation": {"source": "a calculated one from the Alexandria database", "space_group": "P-1", "cell": {"a": 7.065, "b": 7.942, "c": 9.969, "alpha": 112.09, "beta": 92.72, "gamma": 95.92}, "sites": [["Rb", "1a", 0, 0, 0], ["Hg", "2i", 0.4447, 0.2668, 0.7999], ["Np", "1b", 0, 0, 0.5], ["Br", "2i", 0.1679, 0.7942, 0.2389], ["Br", "2i", 0.2296, 0.8709, 0.6728], ["Br", "2i", 0.3096, 0.3037, 0.5653], ["Br", "2i", 0.4294, 0.2948, 0.0644]]}}, "notes_on_the_results": {"notes": ["The crystal's relaxation moved far from the starting structure.", "Through its 5 Br, Hg shares edges with 1 Hg and 1 Np, and a corner with 1 Np. Through its 6 Br, Np shares edges with 2 Hg, and corners with 2 Hg. That count leaves out Rb.", "The strongest bonds, judged by their lengths, form layers, and the shortest contact between those is Hg–Br at 3.08 Å.", "The formation energy is relative to bcc Rb, solid Hg, α-Np and solid Br₂.", "The magnetic order is undecided, since the lowest states are too close to rank with confidence.", "The band gap is direct, at Γ. Both edges of the gap belong to the majority spin. The valence bands are as high at the zone-boundary point k = (0, 0.5, −0.5), to within 0.01 eV. r²SCAN puts the filled 5f levels of neptunium too high and the empty ones too low, so the real gap may be much wider than r²SCAN's, as it was by 1.5 to 2 eV in our tests of three dioxides. Here k is in the reciprocal axes of the conventional cell."]}, "run_times": {"relaxation_and_ground_state": ["The learned potential PET-OMat, first guess at the structure, which DFT may not use (12 atoms): 10 s on 4 vCPUs (AMD EPYC).", "r²SCAN+rVV10 single point, 22 runs (spin-polarised): from 18 s (12 atoms, 36 k-points, light settings) to 5.6 min (24 atoms, 24 k-points, light settings) on 16 vCPUs, summing to 29 min.", "r²SCAN+rVV10 relaxation, 4 runs (spin-polarised): from 93 s (12 atoms, 60 k-points, 2 steps) to 20 min (12 atoms, 36 k-points, 24 steps) on 16 vCPUs, summing to 35 min.", "r²SCAN+rVV10 single point with band energies, 3 runs (12 atoms, spin-polarised): from 81 s (36 k-points, bands at 18 k-points) to 3.0 min (112 k-points, bands at 14 k-points) on 16 vCPUs, summing to 6.3 min.", "r²SCAN+rVV10+SOC single point with band energies, 2 runs (12 atoms, 36 k-points): 5.5 min (bands at 18 k-points) and 7.3 min (with a search for the band edges over many further k-points) on 16 vCPUs.", "Together these used 22 vCPU-hours."]}}